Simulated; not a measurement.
{"formula": "La3Ni2Au4", "space_group": "C2/m", "property": "relaxed structure and formation energy", "method": {"name": "r²SCAN", "program": "our DFT code", "known_error": "On alloys and other crystals with few anions or none in our tests, it missed measured formation enthalpies by 0.05 eV per atom and volumes by 1.5% on average. Its competing phases and elements may have used any of our builds. Put on one zero, their energies agreed within 0.13 meV per atom in nine of ten, but about one magnetic run in fifty ended in another state."}, "notes": ["A learned potential took the relaxation's first steps, and DFT finished it. No distortion of lower symmetry was looked for, except any that an order of spins or orbitals brings, so the crystal may be unstable against one.", "The values with spin–orbit coupling rest on a further run, with no atom moved. All the others leave it out. In our tests on six compounds, our DFT code and VASP differed by 0.01 eV per atom on average in the coupling's effect on the formation energy.", "The hull is built from a list of measured and predicted phases of these elements, in the same method. Most of those were relaxed by a learned potential and then loosely by DFT, which in a few left the potential's cell as it was.", "In our tests the cohesive energies of 22 transition metals missed by 0.4 eV per atom on average, and a compound carries its elements' errors in proportion.", "The states at the Fermi level are averaged over about 0.1 eV.", "A label such as La1 counts that element's sites, in the structure's order.", "The formation energy is relative to double hcp La, ferromagnetic fcc Ni and fcc Au.", "Our list of phases has no other structure of this formula, so none was compared."], "values": {"formation_energy_eV_per_atom": -0.662, "energy_above_hull_meV_per_atom": 60, "cohesive_energy_eV_per_atom": 4.53, "band_gap_eV": 0.0, "states_at_fermi_level_per_eV_per_atom": 0.72, "unenhanced_sommerfeld_coefficient_mJ_per_K2_per_mol_of_atoms": 1.7, "density_g_per_cm3": 10.66, "volume_Å3_per_atom": 22.87, "magnetic_order": "none", "formation_energy_with_spin_orbit_eV_per_atom": -0.681, "band_gap_with_spin_orbit_eV": 0.0, "states_at_fermi_level_with_spin_orbit_per_eV_per_atom": 0.71, "dimensions_of_bonding": 3, "is_polar": false, "nearest_neighbours_Å": {"Ni–Au": 2.53, "La–Ni": 3.12, "La–Au": 3.16}, "neighbours": {"La1": "8 Au (4 at 3.16, 2 at 3.22 and 2 at 3.52 Å), 4 Ni at 3.18 Å and 2 La at 3.85 Å", "La2": "4 Ni (2 at 3.12, 1 at 3.22 and 1 at 3.57 Å), 8 Au (7 at 3.16 to 3.27 and 1 at 3.68 Å) and 2 La at 3.85 and 3.93 Å", "Ni": "3 Au (1 at 2.53 and 2 at 2.55 Å) and 6 La at 3.12 to 3.57 Å", "Au1": "2 Ni at 2.55 Å (115° apart), 1 Au at 2.85 Å and 6 La at 3.22 to 3.27 Å", "Au2": "1 Ni at 2.53 Å, 2 Au at 2.79 Å and 6 La (4 at 3.16, 1 at 3.52 and 1 at 3.68 Å)"}, "lowest_mixture_of_other_formulas": [{"formula": "LaNi2Au", "space_group": "Pmma", "share_of_atoms": 0.444, "formation_energy_eV_per_atom": -0.502, "structure_is_by_analogy": true}, {"formula": "La3Au4", "space_group": "R-3", "share_of_atoms": 0.389, "formation_energy_eV_per_atom": -0.904, "structure_is_by_analogy": true}, {"formula": "LaAu2", "space_group": "Imma", "share_of_atoms": 0.167, "formation_energy_eV_per_atom": -0.883, "structure_is_from": "the Materials Project"}], "energy_above_that_mixture_meV_per_atom": 60}, "structure": {"cell": {"a": 11.383, "b": 4.301, "c": 9.064, "beta": 111.94}, "sites": [["La", "2a", 0, 0, 0], ["La", "4i", 0.3237, 0, 0.348], ["Ni", "4i", 0.3887, 0, 0.7251], ["Au", "4i", 0.0448, 0, 0.3728], ["Au", "4i", 0.2824, 0, 0.925]], "relaxed_in": "r²SCAN", "before_relaxation": {"source": "a calculated one from the Alexandria database", "space_group": "C2/m", "cell": {"a": 11.407, "b": 4.308, "c": 9.258, "beta": 113.44}, "sites": [["La", "2a", 0, 0, 0], ["La", "4i", 0.3209, 0, 0.3536], ["Ni", "4i", 0.3895, 0, 0.7285], ["Au", "4i", 0.0383, 0, 0.3688], ["Au", "4i", 0.2766, 0, 0.9197]]}}, "notes_on_the_results": {"notes": ["No lower state came from starting with parallel or opposed spins."]}, "run_times": {"relaxation_and_ground_state": ["The learned potential PET-OMat, first guess at the structure, which DFT may not use (9 atoms): 10 s on 4 vCPUs (AMD EPYC).", "Our DFT code, r²SCAN single point, 3 runs (9 atoms): from 18 s (48 k-points, spin-polarised) to 24 s (180 k-points, light settings) on 4 vCPUs (AMD EPYC), summing to 64 s.", "Our DFT code, r²SCAN single point, 9 runs: from 11 s (9 atoms, 180 k-points, spin-polarised, light settings) to 41 s (18 atoms, 96 k-points, spin-polarised, light settings) on 16 vCPUs (AMD EPYC), summing to 3.3 min.", "Our DFT code, r²SCAN relaxation (9 atoms, 240 k-points, 6 steps): 22 s on 16 vCPUs (AMD EPYC).", "Our DFT code, r²SCAN single point with band energies (9 atoms, 240 k-points, bands at 315 k-points): 21 s on 16 vCPUs (AMD EPYC).", "Our DFT code, r²SCAN single point with density of states (9 atoms, 120 k-points, 960-point k-mesh for the density of states): 17 s on 16 vCPUs (AMD EPYC).", "Our DFT code, r²SCAN+SOC single point with density of states (9 atoms, 120 k-points, 960-point k-mesh for the density of states): 55 s on 16 vCPUs (AMD EPYC).", "Together these used 89 vCPU-minutes."]}}